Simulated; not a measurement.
{"formula": "Ti8CN2", "space_group": "C2/m", "property": "magnetic moments under pressure", "method": {"name": "r²SCAN, from cells of slightly less and more volume with the shape and atoms relaxed, at 0 K", "program": "dft", "known_error": "In our tests of r²SCAN on three strongly magnetic metals, the net moment's fall with pressure was within 12% of the measured one in two of them, but three times too small in YFe₂, and in 29 crystals whose d ln m/d ln V was 1 or more, another meta-GGA found no magnetic order in half, and typically differed by a factor of two in the rest."}, "caution": "The crystal's structure or ground state is in some doubt; see the notes after the results.", "values": {"log_moment_slope_with_log_volume": 13.5, "hydrostatic_bulk_modulus_GPa": 161}, "structure": {"cell": {"a": 10.303, "b": 5.997, "c": 5.111, "beta": 108.33}, "sites": [["Ti", "4i", 0.1271, 0, 0.7525], ["Ti", "4i", 0.3782, 0, 0.2693], ["Ti", "8j", 0.1292, 0.2414, 0.2543], ["C", "2a", 0, 0, 0], ["N", "4i", 0.2538, 0, 0.511]], "relaxed_in": "r²SCAN", "starting_structure": "a calculated one from the Alexandria database"}, "ground_state": {"method": "r²SCAN", "program": "dft", "energy_above_hull_meV_per_atom": 100, "magnetic_order": "antiferromagnetic", "kind_of_order_is_decided_in_this_method": false}, "notes_on_the_results": {"notes": ["With 2% less and more volume (steps of 0.02 in ln V), and the shape and atoms relaxed, in the same magnetic order, the pressure changes by +3.34 and −3.09 GPa, which is a bulk modulus of 161 GPa. Each 1% of volume changes a by 0.35%, b by 0.33% and c by 0.35%, and the angles too.", "The integral of the spin density's size, which is 0.13 μB per atom, changes by −32.52% when squeezed and by +21.54% when stretched, so d ln m/d ln V is 13.51.", "The remaining notes are on the crystal's structure and ground state.", "The magnetic order is undecided, since the lowest states are too close to rank with confidence. Only some starts reach its moments, and DFT often gives such a metal moments that the real one lacks, so this one's may not be real."]}, "run_times": {"this_property": ["r²SCAN relaxation in a fixed cell, 7 runs (22 atoms, 324 k-points, spin-polarised): from 74 s (2 steps) to 2.5 min (5 steps) on 16 vCPUs (AMD EPYC), summing to 13 min."]}}